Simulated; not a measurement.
{"formula": "Cd2GeBr6", "space_group": "P-31m", "property": "refractive index and optical absorption", "method": {"name": "r²SCAN+rVV10 by independent particles, moved to HSE06's gap, without excitons, local fields, phonons or spin–orbit coupling", "program": "dft", "known_error": "In our tests on 54 crystals with direct gaps over 1.2 eV, it missed the refractive index measured below the gap by 3% on average, while Abbe numbers were about a quarter too high, and absorption near the edge was often only half the measured."}, "notes": ["Local fields would lower the index and the absorption most for light polarised perpendicular to its layers. In our tests on four layered semiconductors, that index less the one within the layers was 0.2 to 0.6 too high, so a large birefringence may be half the real one, and a small one many times too small or of the wrong sign.", "The onsets share the error of HSE06's gap. In our tests on 31 oxides and halides of Zn, Cd, Ga, In, Ge, Sn or Sb, HSE06's gap was nearly always narrower than the measured one, by 0.55 eV on average.", "The remaining notes are on the crystal's structure and ground state.", "The gap of a halide in r²SCAN+rVV10 is typically 25 to 35% too narrow, by our tests."], "values": {"refractive_index_at_long_wavelengths": 2.15, "electronic_permittivity": 4.63, "refractive_index_at_589_nm": 2.24, "refractive_index_at_589_nm_by_polarisation": {"across c": 2.27, "along c": 2.2}, "birefringence_at_long_wavelengths": 0.054, "birefringence_at_589_nm": 0.063, "abbe_number": 17, "onset_of_direct_absorption_at_1_per_μm_eV": 3.97, "onset_above_band_gap_eV": 0.68, "onset_of_direct_absorption_at_10_per_μm_eV": 4.12, "direct_absorption_at_589_nm_per_μm": 0, "efficiency_of_an_ideal_solar_cell_0.5_μm_thick_by_direct_absorption_percent": 0.1}, "structure": {"cell": {"a": 6.908, "c": 6.3}, "sites": [["Cd", "2c", "1/3", "2/3", 0], ["Ge", "1a", 0, 0, 0], ["Br", "6k", 0.3368, 0, 0.251]], "relaxed_in": "r²SCAN+rVV10", "starting_structure": "a calculated one from the Alexandria database"}, "ground_state": {"method": "r²SCAN+rVV10", "program": "dft", "energy_above_hull_meV_per_atom": 10, "magnetic_order": "none"}, "notes_on_the_results": {"notes": ["Every transition is moved up by 0.54 eV, which makes the least direct gap 3.87 eV, as in HSE06. The band gap in HSE06 is 3.29 eV, and without phonons nothing is absorbed between the two.", "The transition across r²SCAN+rVV10's least direct gap, at A, is allowed: its Kane energy 2|p|²/m is 1.06 eV, as a mean over polarisations (0.00 across c and 3.2 along c).", "Some polarisation reaches 1 per μm at 3.89 eV, and at 4.01 eV all of them do, a spread of 0.11 eV. By axis, it is first reached at 4.01 eV across c and 3.89 eV along c.", "Up to 11 eV, the mean ε₂, smoothed by 0.1 eV, has peaks of 5.1 at 4.8 eV, 9.6 at 6.1 eV, 5.6 at 8.4 eV and 4.5 at 10.5 eV."]}, "run_times": {"this_property": ["HSE06 single point with band energies (9 atoms, 4×4×4 k-mesh, bands at 5 k-points): 49 s on 16 vCPUs (Intel Xeon).", "r²SCAN+rVV10 single point with independent-particle optics (9 atoms, 80 k-points, 95 bands, k·p interpolation between the k-points): 49 s on 4 vCPUs (Intel Xeon).", "r²SCAN+rVV10 single point with independent-particle optics (9 atoms, 80 k-points, 1 k-point for the optics, 20 empty bands): 28 s on 4 vCPUs (Intel Xeon).", "Together these used 18 vCPU-minutes."]}}